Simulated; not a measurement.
{"formula": "BiCuTe2", "space_group": "Pnma", "property": "refractive index and optical absorption", "method": {"name": "r²SCAN with spin–orbit coupling, by independent particles, with the shift that would give HSE06's gap without the coupling, and without excitons, local fields or phonons", "program": "dft", "known_error": "In our tests it missed 15 measured gaps of compounds of Tl, Pb or Bi by 0.4 eV on average, mostly too low, and eight refractive indices were 4% too high."}, "notes": ["Each transition is smeared by 0.1 eV, which limits how well an onset is placed.", "The remaining notes are on the crystal's structure and ground state.", "The ground state's band edges weren't searched for again with spin–orbit coupling, so its gap with that may be too wide. The ground state's two gaps alone don't show whether spin–orbit coupling has inverted the bands.", "r²SCAN+rVV10 puts Cu's and Ag's filled d levels too high, so such a compound's gap is typically 0.6 to 1.1 eV too narrow, and can close.", "With spin–orbit coupling a gap in r²SCAN+rVV10 is usually too narrow, unless the bands are inverted, so it needn't be nearer the real one than the gap without."], "caution": "Some of these results are doubtful; see the notes after them.", "values": {"refractive_index_at_long_wavelengths": 4.78, "electronic_permittivity": 22.9, "refractive_index_at_589_nm": 4.44, "refractive_index_at_589_nm_by_polarisation": {"along a": 4.42, "along b": 4.24, "along c": 4.67}, "birefringence_at_long_wavelengths": 0.806, "birefringence_at_589_nm": 0.428, "abbe_number": null, "onset_of_direct_absorption_at_1_per_μm_eV": 0.68, "onset_above_band_gap_eV": 0.19, "onset_of_direct_absorption_at_10_per_μm_eV": 0.83, "direct_absorption_at_589_nm_per_μm": 57, "efficiency_of_an_ideal_solar_cell_0.5_μm_thick_by_direct_absorption_percent": 13.1}, "structure": {"cell": {"a": 6.949, "b": 4.354, "c": 15.689}, "sites": [["Bi", "4c", 0.224, 0.25, 0.0514], ["Cu", "4c", 0.2605, 0.25, 0.827], ["Te", "4c", 0.127, 0.25, 0.3981], ["Te", "4c", 0.3939, 0.25, 0.6741]], "relaxed_in": "r²SCAN+rVV10", "starting_structure": "a calculated one, made by putting other elements into a structure from the Materials Project or the Crystallography Open Database and relaxing it with the learned potential PET-OMat"}, "ground_state": {"method": "r²SCAN+rVV10", "program": "dft", "energy_above_hull_meV_per_atom": 50, "magnetic_order": "none"}, "notes_on_the_results": {"notes": ["Every transition is moved up by 0.36 eV, which without the coupling would make the least direct gap 1.09 eV, as in HSE06. The coupling narrows r²SCAN's least direct gap by 0.41 eV, to 0.32 eV, which the shift makes 0.68 eV. It narrows r²SCAN's band gap by 0.22 eV, and the same change turns the 0.71 eV in HSE06 into 0.49 eV.", "All polarisations reach 1 per μm together, at 0.68 eV.", "Up to 8 eV, the mean ε₂, smoothed by 0.1 eV, has a peak of 23 at 2.2 eV.", "Light of 589 nm lies above the direct gap, so the index there is the real part of a complex one, which we haven't tested and which can change fast with the wavelength. The mean index doesn't rise from 656 nm to 486, where it is 4.56 and 3.31, so it has no Abbe number.", "Sunlight (AM1.5G) offers 66.8 mA/cm² above the band gap of 0.49 eV, of which a film 500 nm thick on a mirror, with no reflection at its front, absorbs 61.0 by direct transitions. With only the radiative loss of a perfect absorber with that gap, a film's efficiency would be 13.1%. That is as uncertain as the absorption near the edge.", "Without the coupling, by the same functional and shift, absorption would reach 1 per μm at 1.16 eV, which is 0.45 eV above its band gap of 0.71 eV; the spread between polarisations would be 0.16 eV; at 589 nm the absorption would be 47 per μm and the index 5.16; a film's efficiency would be 16.7%.", "The shift exceeds the unshifted direct gap with the coupling, so the strength of the absorption near the edge is uncertain.", "The remaining notes are on the crystal's structure and ground state.", "Learned potentials relaxed some other structures of this formula and put them higher, and DFT didn't calculate them, so one may still be lower."]}, "run_times": {"this_property": ["r²SCAN single point, 2 runs (16 atoms): 19 s (24 k-points) and 23 s (84 k-points) on 4 vCPUs (Intel Xeon).", "r²SCAN single point with band energies, 3 runs (16 atoms, 48 k-points): from 44 s (bands at 8 k-points) to 1.9 min (bands at 26 k-points) on 4 vCPUs, summing to 4.2 min.", "HSE06 single point with band energies (16 atoms, 30 k-points, bands at 8 k-points): 25 s on 32 vCPUs (AMD EPYC).", "HSE06 single point (16 atoms, 30 k-points): 22 s on 32 vCPUs (AMD EPYC).", "r²SCAN+SOC single point with band energies (16 atoms, 30 k-points, with a search for the band edges over many further k-points): 61 s on 16 vCPUs (Intel Xeon).", "r²SCAN+SOC ground state and band symmetries (16 atoms, 48 k-points): 6.4 min on 16 vCPUs (Intel Xeon).", "r²SCAN+SOC single point with independent-particle optics (16 atoms, 108 k-points, 864-point k-mesh for the optics, 432 bands): 14 min on 16 vCPUs (AMD EPYC).", "r²SCAN single point with independent-particle optics (16 atoms, 108 k-points, 864-point k-mesh for the optics, 216 bands): 88 s on 16 vCPUs (AMD EPYC).", "r²SCAN single point with independent-particle optics (16 atoms, 80 k-points, 216 bands, k·p interpolation between the k-points): 4.2 min on 4 vCPUs (Intel Xeon).", "Together these used 7.1 vCPU-hours."]}}